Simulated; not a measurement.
{"material": "α-FeSi₂ on GaN(000-1)", "family": "contacts to nitride semiconductors", "design": {"semiconductor": "GaN", "face": "(000-1)", "contact": "alpha-FeSi2"}, "name": "α-FeSi₂ on GaN(000-1)", "semiconductor": "GaN", "semiconductor_face": "(000-1)", "contact": "alpha-FeSi2", "contact_structure": "tetragonal", "contact_space_group": "P4/mmm", "spin": "none, so any magnetic order is left out", "terminating_element": null, "segregated_element": null, "method": "Periodic cells of alternating semiconductor and contact, each with two interfaces and its own orientation of the contact, which takes the strain. The learned potential PET-MAD chose each cell's endings and arrangement. Our DFT code then relaxed all but the semiconductor's middle in r²SCAN (PAW, 480 eV). A barrier joins r²SCAN's Fermi level to the bulk's HSE06 band edges through the electrostatic potential in that middle, with spin–orbit coupling in the valence edge. It is the named face's, and the interface energy is the mean of that face's and the opposite one's. The interface energy is against the bulk semiconductor and the strained contact, whose strain energy is the learned potential's, at the chemical potentials given, which are in the middle of any range that is left free, and against the pure element for any added atoms. That with no reservoir has each cell at the potentials that favour it least, of those that the two crystals allow. A relaxation has settled once its forces are under 0.12 eV/Å and the next step promises under 0.03 eV, or once they are under 0.35 eV/Å and two steps have gained under 0.03 eV.", "check_against_measurements": {"summary": "This method failed its comparison with measurements on such contacts. Against published electron barriers of 13 contacts on GaN and AlN, it was 1.16 eV off (root mean square), though studies of n-type and p-type layers differ by more than that among themselves. Within one study, the difference between two contacts was 1.00 eV off, which is worse than the 0.42 eV of predicting none. AlGaN₂, BN, most compounds and interface energies are unchecked. That comparison came before the search was made to favour stoichiometric faces, and a rerun of most of its cases was still worse than predicting none. The calculated gaps of GaN and AlN are 3.15 and 5.61 eV, against a measured 3.43 (Liu et al., MRS Proceedings) and 6.02 (Physical Review B 82, 075208, 2010). So these values are this method's, and aren't known to be a real contact's.", "properties": {}}, "notes": ["on this polar face the barrier is rough, as the potential's slope in the semiconductor's middle is followed in a straight line to the face", "every interface is clean and at 0 K; the search lets the outer 3 to 4 Å of each crystal mix, which for a reactive metal can take up most or all of the contact, as that may be only 11 Å thick", "the search is short and can miss the lowest arrangement, and the barriers have no image lowering or band bending", "the k-mesh is shifted to leave out the zone's centre, so states at a band's very edge aren't sampled; a negative barrier means that the Fermi level lies in the band, and its size is rough", "VASP supplied the band edges' small steps from the k-mesh to the true extrema, and the spin–orbit shift", "in choosing the cells, any more or less N than a stoichiometric face has was priced at whichever end of the semiconductor's range of chemical potentials favours it least", "the search could add or remove outer atoms, so the element that meets the contact needn't be the one that usually ends this face"], "caution": "Some of these results are doubtful; see the notes after them.", "electron_barrier_eV": -0.79, "hole_barrier_eV": 3.94, "hse06_band_gap_eV": 3.15, "interface_energy_J_per_m2": 1.07, "interface_energy_with_no_reservoir_J_per_m2": 1.16, "values_are": "means over the cells", "cells_without_a_result": 0, "barrier_standard_error_eV": 0.19, "barrier_standard_error_is": "from the 0.27 eV by which such a contact's cells usually scatter", "chemical_potentials_against_the_elements_eV": {"Ga": -0.65, "N": -0.65, "Fe": -0.32, "Si": -0.16}, "cells": [{"contact_face": "(001)", "contact_strains_percent": [2.9, -1.0], "area_angstrom2": 44.0, "formula": "Fe19Ga45N45Si35", "electron_barrier_eV": -0.66, "hole_barrier_eV": 3.81, "interface_energy_J_per_m2": 1.04, "rough_electron_barrier_at_the_opposite_face_eV": 0.8, "k_mesh": [6, 4, 1], "largest_force_eV_per_angstrom": 0.08, "relaxation_settled": true, "thickest_mixed_layer_angstrom": 0.0, "contact_atoms": 54, "contact_atoms_over_3.6_angstrom_from_the_semiconductors": 36, "structure_from_the_learned_potential": {"lattice_angstrom": [[4.783, 2.761, 0.0], [-6.377, 5.523, 0.0], [2.775, -1.773, 38.658]], "species": ["Si", "Si", "Si", "Si", "Si", "Si", "Fe", "Fe", "Fe", "Fe", "Fe", "Fe", "Si", "Si", "Si", "Si", "Si", "Si", "Fe", "Ga", "Ga", "Ga", "Ga", "Ga", "N", "N", "N", "N", "N", "Ga", "Ga", "Ga", "Ga", "Ga", "N", "N", "N", "N", "N", "Ga", "Ga", "Ga", "Ga", "Ga", "N", "N", "N", "N", "N", "Ga", "Ga", "Ga", "Ga", "Ga", "N", "N", "N", "N", "N", "Ga", "Ga", "Ga", "Ga", "Ga", "N", "N", "N", "N", "N", "Ga", "Ga", "Ga", "Ga", "Ga", "N", "N", "N", "N", "N", "Ga", "Ga", "Ga", "Ga", "Ga", "N", "N", "N", "N", "N", "Ga", "Ga", "Ga", "Ga", "Ga", "N", "N", "N", "N", "N", "Ga", "Ga", "Ga", "Ga", "Ga", "N", "N", "N", "N", "N", "Si", "Si", "Si", "Si", "Si", "Fe", "Fe", "Fe", "Fe", "Fe", "Fe", "Si", "Si", "Si", "Si", "Si", "Si", "Si", "Si", "Si", "Si", "Si", "Si", "Fe", "Fe", "Fe", "Fe", "Fe", "Fe", "Si", "Si", "Si", "Si", "Si", "Si"], "cartesian_positions_angstrom": [[-1.206, 2.692, -16.076], [0.138, 0.362, -16.075], [2.535, 1.742, -16.065], [1.188, 4.077, -16.067], [-2.524, 4.98, -16.052], [-0.135, 6.36, -16.052], [0.664, 2.221, -14.807], [3.065, 3.605, -14.78], [-3.077, 3.174, -14.742], [-1.974, 6.788, -14.738], [-0.671, 4.518, -14.636], [-4.392, 5.437, -14.638], [1.238, 4.049, -13.348], [2.53, 1.802, -13.346], [-1.211, 2.68, -13.332], [0.124, 0.368, -13.329], [-2.572, 5.032, -13.191], [-0.114, 6.302, -13.191], [3.076, 3.615, -12.162], [-3.114, 5.499, -10.751], [0.02, 5.593, -10.752], [-1.558, 8.249, -10.682], [-1.603, 2.802, -10.68], [1.538, 2.724, -10.62], [-0.017, 3.722, -10.077], [-4.753, 6.403, -10.076], [3.195, 3.68, -10.042], [-3.179, 3.686, -10.033], [-1.582, 6.443, -10.033], [-4.771, 6.422, -8.094], [-0.009, 3.696, -8.094], [-1.595, 6.436, -8.083], [-3.191, 3.679, -8.082], [3.189, 3.678, -8.058], [1.585, 2.752, -7.49], [-1.592, 2.759, -7.471], [0.002, -0.002, -7.47], [-0.0, 5.522, -7.458], [-3.186, 5.517, -7.458], [-3.187, 5.522, -5.498], [-1.593, 2.761, -5.501], [0.002, 5.522, -5.498], [0.002, -0.001, -5.5], [1.59, 2.758, -5.509], [-4.784, 6.443, -4.879], [-3.186, 3.68, -4.876], [-1.593, 6.443, -4.876], [3.185, 3.678, -4.884], [0.001, 3.679, -4.879], [-4.783, 6.443, -2.917], [-3.188, 3.682, -2.917], [-1.594, 6.443, -2.917], [3.188, 3.682, -2.917], [0.0, 3.682, -2.917], [-3.188, 5.522, -2.277], [-1.594, 2.761, -2.277], [0.0, 5.522, -2.277], [0.0, 0.0, -2.277], [1.594, 2.761, -2.277], [-3.188, 5.522, -0.32], [-1.594, 2.761, -0.32], [0.0, 5.522, -0.32], [0.0, 0.0, -0.32], [1.594, 2.761, -0.32], [-4.783, 6.443, 0.32], [-3.188, 3.682, 0.32], [-1.594, 6.443, 0.32], [3.188, 3.682, 0.32], [0.0, 3.682, 0.32], [-4.783, 6.443, 2.277], [-3.188, 3.682, 2.277], [-1.594, 6.443, 2.277], [3.188, 3.682, 2.277], [0.0, 3.682, 2.277], [-3.188, 5.522, 2.917], [-1.594, 2.761, 2.917], [0.0, 5.522, 2.917], [0.0, 0.0, 2.917], [1.594, 2.761, 2.917], [-3.188, 5.53, 4.857], [-1.592, 2.761, 4.853], [-0.002, 5.528, 4.853], [-0.0, 0.002, 4.852], [1.599, 2.762, 4.857], [-4.79, 6.441, 5.524], [-3.188, 3.686, 5.506], [-1.593, 6.451, 5.529], [3.194, 3.683, 5.53], [0.002, 3.684, 5.506], [0.006, 3.682, 7.425], [-3.189, 3.693, 7.426], [1.574, 0.913, 7.453], [-1.591, 6.46, 7.461], [3.2, 3.682, 7.462], [1.599, 2.757, 8.096], [-3.193, 5.536, 8.096], [-1.599, 2.782, 8.101], [0.011, 5.514, 8.101], [-1.604, 8.282, 8.206], [1.619, 2.744, 10.003], [-3.195, 5.561, 10.003], [-1.611, 2.834, 10.012], [0.05, 5.48, 10.012], [-1.61, 8.279, 10.173], [-3.24, 3.764, 10.713], [0.042, 3.604, 10.714], [3.115, 3.782, 10.739], [-1.548, 6.336, 10.741], [1.606, 0.932, 10.756], [2.859, 4.182, 12.477], [-1.328, 5.915, 12.48], [-3.412, 4.025, 12.492], [0.179, 3.33, 12.492], [1.599, 0.931, 12.559], [-1.611, 3.688, 13.792], [0.785, 5.062, 13.792], [-0.248, 1.419, 13.893], [-5.28, 4.615, 13.896], [-2.975, 5.948, 13.914], [2.062, 2.748, 13.915], [3.974, 2.305, 15.132], [2.634, 4.626, 15.164], [-1.066, 5.509, 15.166], [-3.469, 4.134, 15.198], [0.242, 3.23, 15.197], [1.573, 0.92, 15.25], [-1.074, 5.51, 17.514], [-2.404, 7.816, 17.499], [2.641, 4.598, 17.51], [-3.466, 4.125, 17.529], [-4.8, 6.433, 17.551], [0.246, 3.22, 17.527], [-0.549, 7.353, 18.897], [-0.286, 1.375, 18.902], [-1.609, 3.674, 18.894], [-2.934, 5.976, 18.9], [2.113, 2.758, 18.89], [0.783, 5.053, 18.902], [-1.076, 5.511, 20.265], [3.965, 2.3, 20.262], [2.641, 4.598, 20.269], [-3.465, 4.133, 20.261], [1.578, 0.922, 20.259], [0.252, 3.215, 20.269]]}, "structure_relaxed_in_r2scan": {"lattice_angstrom": [[4.783, 2.761, 0.0], [-6.377, 5.523, 0.0], [2.787, -1.76, 38.723]], "species": ["Si", "Si", "Si", "Si", "Si", "Si", "Fe", "Fe", "Fe", "Fe", "Fe", "Fe", "Si", "Si", "Si", "Si", "Si", "Si", "Fe", "Ga", "Ga", "Ga", "Ga", "Ga", "N", "N", "N", "N", "N", "Ga", "Ga", "Ga", "Ga", "Ga", "N", "N", "N", "N", "N", "Ga", "Ga", "Ga", "Ga", "Ga", "N", "N", "N", "N", "N", "Ga", "Ga", "Ga", "Ga", "Ga", "N", "N", "N", "N", "N", "Ga", "Ga", "Ga", "Ga", "Ga", "N", "N", "N", "N", "N", "Ga", "Ga", "Ga", "Ga", "Ga", "N", "N", "N", "N", "N", "Ga", "Ga", "Ga", "Ga", "Ga", "N", "N", "N", "N", "N", "Ga", "Ga", "Ga", "Ga", "Ga", "N", "N", "N", "N", "N", "Ga", "Ga", "Ga", "Ga", "Ga", "N", "N", "N", "N", "N", "Si", "Si", "Si", "Si", "Si", "Fe", "Fe", "Fe", "Fe", "Fe", "Fe", "Si", "Si", "Si", "Si", "Si", "Si", "Si", "Si", "Si", "Si", "Si", "Si", "Fe", "Fe", "Fe", "Fe", "Fe", "Fe", "Si", "Si", "Si", "Si", "Si", "Si"], "cartesian_positions_angstrom": [[-1.216, 2.69, -16.09], [0.129, 0.361, -16.091], [2.515, 1.738, -16.088], [1.171, 4.067, -16.089], [-2.539, 4.975, -16.073], [-0.148, 6.355, -16.073], [0.65, 2.214, -14.798], [3.047, 3.598, -14.786], [-3.09, 3.168, -14.739], [-1.988, 6.783, -14.741], [-0.678, 4.493, -14.631], [-4.416, 5.446, -14.628], [1.217, 4.033, -13.353], [2.511, 1.795, -13.354], [-1.222, 2.682, -13.339], [0.12, 0.358, -13.338], [-2.578, 5.018, -13.219], [-0.134, 6.299, -13.218], [3.073, 3.613, -12.149], [-3.092, 5.495, -10.797], [0.026, 5.617, -10.796], [-1.552, 8.259, -10.702], [-1.593, 2.806, -10.701], [1.538, 2.727, -10.648], [-0.01, 3.736, -10.073], [-4.738, 6.404, -10.073], [3.201, 3.687, -10.039], [-3.168, 3.689, -10.023], [-1.576, 6.454, -10.022], [-4.766, 6.424, -8.113], [-0.007, 3.703, -8.113], [-1.592, 6.442, -8.097], [-3.187, 3.682, -8.097], [3.192, 3.682, -8.087], [1.59, 2.757, -7.479], [-1.587, 2.76, -7.458], [0.004, 0.004, -7.457], [0.003, 5.527, -7.444], [-3.182, 5.52, -7.444], [-3.186, 5.523, -5.504], [-1.591, 2.761, -5.51], [0.002, 5.523, -5.504], [0.002, 0.001, -5.509], [1.592, 2.759, -5.52], [-4.782, 6.445, -4.863], [-3.185, 3.681, -4.86], [-1.592, 6.445, -4.86], [3.186, 3.68, -4.867], [0.003, 3.68, -4.863], [-4.783, 6.443, -2.917], [-3.188, 3.682, -2.917], [-1.594, 6.443, -2.917], [3.188, 3.682, -2.917], [0.0, 3.682, -2.917], [-3.188, 5.522, -2.277], [-1.594, 2.761, -2.277], [0.0, 5.522, -2.277], [0.0, 0.0, -2.277], [1.594, 2.761, -2.277], [-3.188, 5.522, -0.32], [-1.594, 2.761, -0.32], [0.0, 5.522, -0.32], [0.0, 0.0, -0.32], [1.594, 2.761, -0.32], [-4.783, 6.443, 0.32], [-3.188, 3.682, 0.32], [-1.594, 6.443, 0.32], [3.188, 3.682, 0.32], [0.0, 3.682, 0.32], [-4.783, 6.443, 2.277], [-3.188, 3.682, 2.277], [-1.594, 6.443, 2.277], [3.188, 3.682, 2.277], [0.0, 3.682, 2.277], [-3.188, 5.522, 2.917], [-1.594, 2.761, 2.917], [0.0, 5.522, 2.917], [0.0, 0.0, 2.917], [1.594, 2.761, 2.917], [-3.188, 5.529, 4.866], [-1.592, 2.759, 4.86], [-0.002, 5.527, 4.86], [-0.0, 0.001, 4.859], [1.599, 2.76, 4.866], [-4.79, 6.44, 5.52], [-3.187, 3.685, 5.498], [-1.592, 6.45, 5.523], [3.195, 3.682, 5.523], [0.002, 3.683, 5.498], [0.008, 3.681, 7.432], [-3.187, 3.692, 7.432], [1.572, 0.91, 7.468], [-1.589, 6.461, 7.473], [3.204, 3.68, 7.472], [1.602, 2.757, 8.077], [-3.19, 5.535, 8.077], [-1.597, 2.782, 8.085], [0.015, 5.512, 8.086], [-1.606, 8.279, 8.203], [1.628, 2.746, 10.004], [-3.187, 5.564, 10.004], [-1.608, 2.836, 10.017], [0.056, 5.478, 10.017], [-1.613, 8.276, 10.218], [-3.237, 3.769, 10.674], [0.048, 3.601, 10.675], [3.111, 3.793, 10.725], [-1.539, 6.325, 10.725], [1.613, 0.935, 10.712], [2.817, 4.242, 12.502], [-1.296, 5.847, 12.501], [-3.426, 4.041, 12.489], [0.191, 3.303, 12.489], [1.606, 0.931, 12.557], [-1.614, 3.677, 13.751], [0.78, 5.054, 13.753], [-0.25, 1.42, 13.886], [-5.276, 4.601, 13.888], [-2.976, 5.932, 13.907], [2.052, 2.747, 13.91], [3.971, 2.296, 15.158], [2.639, 4.604, 15.191], [-1.074, 5.512, 15.191], [-3.47, 4.121, 15.211], [0.237, 3.224, 15.211], [1.57, 0.909, 15.25], [-1.078, 5.515, 17.539], [-2.407, 7.818, 17.52], [2.639, 4.598, 17.538], [-3.471, 4.129, 17.55], [-4.803, 6.435, 17.565], [0.245, 3.22, 17.549], [-0.552, 7.355, 18.924], [-0.286, 1.374, 18.933], [-1.612, 3.676, 18.913], [-2.939, 5.977, 18.927], [2.111, 2.756, 18.914], [0.78, 5.055, 18.93], [-1.08, 5.51, 20.301], [3.963, 2.298, 20.299], [2.639, 4.597, 20.305], [-3.468, 4.133, 20.299], [1.576, 0.92, 20.299], [0.25, 3.213, 20.305]]}}, {"contact_face": "(001)", "contact_strains_percent": [4.0, 2.9], "area_angstrom2": 61.6, "formula": "Fe25Ga63N63Si46", "electron_barrier_eV": -0.92, "hole_barrier_eV": 4.07, "interface_energy_J_per_m2": 1.11, "rough_electron_barrier_at_the_opposite_face_eV": 0.98, "k_mesh": [6, 2, 1], "largest_force_eV_per_angstrom": 0.07, "relaxation_settled": true, "thickest_mixed_layer_angstrom": 0.0, "contact_atoms": 71, "contact_atoms_over_3.6_angstrom_from_the_semiconductors": 48, "structure_from_the_learned_potential": {"lattice_angstrom": [[4.783, 2.761, 0.0], [-7.971, 8.284, 0.0], [2.676, -1.479, 38.461]], "species": ["Si", "Si", "Si", "Si", "Si", "Si", "Si", "Si", "Fe", "Fe", "Fe", "Fe", "Fe", "Fe", "Fe", "Fe", "Si", "Si", "Si", "Si", "Si", "Si", "Si", "Fe", "Ga", "Ga", "Ga", "Ga", "Ga", "Ga", "Ga", "N", "N", "N", "N", "N", "N", "N", "Ga", "Ga", "Ga", "Ga", "Ga", "Ga", "Ga", "N", "N", "N", "N", "N", "N", "N", "Ga", "Ga", "Ga", "Ga", "Ga", "Ga", "Ga", "N", "N", "N", "N", "N", "N", "N", "Ga", "Ga", "Ga", "Ga", "Ga", "Ga", "Ga", "N", "N", "N", "N", "N", "N", "N", "Ga", "Ga", "Ga", "Ga", "Ga", "Ga", "Ga", "N", "N", "N", "N", "N", "N", "N", "Ga", "Ga", "Ga", "Ga", "Ga", "Ga", "Ga", "N", "N", "N", "N", "N", "N", "N", "Ga", "Ga", "Ga", "Ga", "Ga", "Ga", "Ga", "N", "N", "N", "N", "N", "N", "N", "Ga", "Ga", "Ga", "Ga", "Ga", "Ga", "Ga", "N", "N", "N", "N", "N", "N", "N", "Ga", "Ga", "Ga", "Ga", "Ga", "Ga", "Ga", "N", "N", "N", "N", "N", "N", "N", "Si", "Si", "Si", "Si", "Si", "Si", "Si", "Fe", "Fe", "Fe", "Fe", "Fe", "Fe", "Fe", "Fe", "Si", "Si", "Si", "Si", "Si", "Si", "Si", "Si", "Si", "Si", "Si", "Si", "Si", "Si", "Si", "Si", "Fe", "Fe", "Fe", "Fe", "Fe", "Fe", "Fe", "Fe", "Si", "Si", "Si", "Si", "Si", "Si", "Si", "Si"], "cartesian_positions_angstrom": [[-1.582, 3.237, -15.972], [0.821, 4.607, -15.966], [-3.003, 5.742, -15.929], [-0.617, 7.086, -15.923], [2.186, 2.194, -15.94], [-0.194, 0.834, -15.936], [-4.355, 8.092, -15.898], [-2.017, 9.462, -15.815], [-3.464, 3.763, -14.736], [-1.077, 5.141, -14.742], [-4.856, 6.204, -14.672], [2.7, 4.098, -14.681], [-6.294, 8.668, -14.672], [-3.951, 10.008, -14.657], [0.28, 2.748, -14.56], [-2.486, 7.519, -14.493], [0.778, 4.707, -13.333], [-1.588, 3.211, -13.309], [-0.511, 7.116, -13.267], [-2.986, 5.624, -13.289], [-4.482, 8.111, -13.234], [-0.11, 0.651, -13.208], [2.166, 2.272, -13.187], [-3.391, 3.726, -12.14], [-4.756, 8.292, -10.814], [0.02, 0.088, -10.771], [1.675, 2.708, -10.766], [-1.598, 2.739, -10.692], [-3.205, 5.568, -10.65], [-0.051, 5.448, -10.621], [-1.572, 8.28, -10.514], [-3.164, 9.242, -10.13], [0.021, 3.614, -10.08], [-6.332, 9.179, -10.056], [-3.205, 3.681, -10.014], [3.192, 3.688, -10.042], [-4.782, 6.467, -10.046], [-1.612, 6.435, -10.016], [-6.366, 9.195, -8.111], [0.01, 3.646, -8.097], [3.187, 3.676, -8.093], [-3.197, 9.226, -8.113], [-4.778, 6.463, -8.065], [-1.599, 6.432, -8.034], [-3.196, 3.673, -8.044], [-1.6, 8.29, -7.484], [-0.005, 5.497, -7.47], [-1.596, 2.757, -7.467], [1.6, 2.748, -7.468], [-3.2, 5.517, -7.455], [0.005, 0.004, -7.474], [-4.769, 8.293, -7.468], [-4.779, 8.291, -5.501], [-3.193, 5.521, -5.485], [-1.598, 8.291, -5.502], [-1.591, 2.755, -5.498], [0.0, 5.511, -5.494], [0.005, 0.002, -5.508], [1.598, 2.756, -5.505], [-6.375, 9.202, -4.877], [-4.786, 6.446, -4.88], [-3.188, 9.207, -4.877], [-3.19, 3.677, -4.879], [-1.593, 6.444, -4.884], [3.19, 3.677, -4.878], [0.001, 3.675, -4.876], [-6.377, 9.204, -2.917], [-4.783, 6.443, -2.917], [-3.188, 9.204, -2.917], [-3.188, 3.682, -2.917], [-1.594, 6.443, -2.917], [3.188, 3.682, -2.917], [0.0, 3.682, -2.917], [-4.783, 8.284, -2.277], [-3.188, 5.522, -2.277], [-1.594, 8.284, -2.277], [-1.594, 2.761, -2.277], [0.0, 5.522, -2.277], [0.0, 0.0, -2.277], [1.594, 2.761, -2.277], [-4.783, 8.284, -0.32], [-3.188, 5.522, -0.32], [-1.594, 8.284, -0.32], [-1.594, 2.761, -0.32], [0.0, 5.522, -0.32], [0.0, 0.0, -0.32], [1.594, 2.761, -0.32], [-6.377, 9.204, 0.32], [-4.783, 6.443, 0.32], [-3.188, 9.204, 0.32], [-3.188, 3.682, 0.32], [-1.594, 6.443, 0.32], [3.188, 3.682, 0.32], [0.0, 3.682, 0.32], [-6.377, 9.204, 2.277], [-4.783, 6.443, 2.277], [-3.188, 9.204, 2.277], [-3.188, 3.682, 2.277], [-1.594, 6.443, 2.277], [3.188, 3.682, 2.277], [0.0, 3.682, 2.277], [-4.783, 8.284, 2.917], [-3.188, 5.522, 2.917], [-1.594, 8.284, 2.917], [-1.594, 2.761, 2.917], [0.0, 5.522, 2.917], [0.0, 0.0, 2.917], [1.594, 2.761, 2.917], [-4.784, 8.284, 4.853], [-3.191, 5.525, 4.853], [-1.59, 8.289, 4.855], [-1.593, 2.764, 4.851], [0.002, 5.526, 4.851], [0.002, 0.004, 4.851], [1.595, 2.765, 4.851], [-6.377, 9.21, 5.522], [-4.779, 6.447, 5.537], [-3.191, 9.206, 5.51], [-3.186, 3.683, 5.522], [-1.596, 6.444, 5.51], [3.19, 3.682, 5.516], [-0.001, 3.686, 5.516], [-3.197, 9.207, 7.428], [-1.6, 6.441, 7.428], [-0.004, 3.696, 7.438], [3.195, 3.679, 7.438], [1.59, 0.939, 7.448], [-3.178, 3.676, 7.448], [-4.778, 6.45, 7.472], [-1.608, 8.28, 8.093], [-0.006, 5.542, 8.112], [-3.179, 11.037, 8.112], [-1.578, 2.747, 8.124], [1.586, 2.789, 8.124], [-4.793, 8.307, 8.143], [-3.178, 5.508, 8.144], [-1.638, 8.264, 9.993], [-0.014, 5.573, 10.025], [-7.939, 8.254, 10.026], [1.567, 2.853, 10.041], [-1.533, 2.7, 10.041], [-4.811, 8.372, 10.066], [-3.132, 5.462, 10.067], [-4.795, 6.442, 10.602], [-3.136, 3.574, 10.742], [1.523, 1.028, 10.743], [-0.06, 3.779, 10.748], [3.238, 3.59, 10.749], [-1.61, 6.476, 10.771], [-3.172, 9.181, 10.772], [-4.802, 6.444, 12.306], [-2.957, 3.23, 12.502], [1.311, 1.358, 12.502], [-0.229, 4.041, 12.533], [3.379, 3.316, 12.534], [-3.132, 9.099, 12.578], [-1.662, 6.552, 12.577], [1.581, 3.692, 13.841], [-0.804, 2.302, 13.842], [-3.547, 7.164, 13.862], [-1.254, 8.486, 13.874], [-4.971, 9.606, 13.917], [-2.145, 4.714, 13.916], [0.16, 6.048, 13.932], [-7.442, 8.172, 13.931], [-4.082, 5.22, 15.14], [-5.498, 7.672, 15.135], [1.066, 1.826, 15.178], [-2.68, 2.792, 15.183], [-0.309, 4.196, 15.213], [3.468, 3.178, 15.209], [-3.097, 9.026, 15.235], [-1.71, 6.624, 15.239], [-5.482, 7.631, 17.489], [1.075, 1.793, 17.51], [-0.31, 4.189, 17.534], [-1.71, 6.612, 17.543], [-3.091, 9.01, 17.535], [3.467, 3.177, 17.526], [-2.696, 2.813, 17.519], [-4.095, 5.234, 17.498], [-4.994, 9.542, 18.84], [1.58, 3.685, 18.881], [0.189, 6.102, 18.856], [-1.2, 8.506, 18.876], [-7.381, 8.162, 18.848], [-0.811, 2.304, 18.883], [-2.21, 4.719, 18.877], [-3.6, 7.122, 18.881], [-5.493, 7.655, 20.203], [1.1, 1.767, 20.188], [-0.312, 4.222, 20.216], [-1.695, 6.614, 20.228], [-3.106, 9.033, 20.2], [3.484, 3.144, 20.191], [-2.716, 2.834, 20.22], [-4.101, 5.225, 20.268]]}, "structure_relaxed_in_r2scan": {"lattice_angstrom": [[4.783, 2.761, 0.0], [-7.971, 8.284, 0.0], [2.701, -1.512, 38.532]], "species": ["Si", "Si", "Si", "Si", "Si", "Si", "Si", "Si", "Fe", "Fe", "Fe", "Fe", "Fe", "Fe", "Fe", "Fe", "Si", "Si", "Si", "Si", "Si", "Si", "Si", "Fe", "Ga", "Ga", "Ga", "Ga", "Ga", "Ga", "Ga", "N", "N", "N", "N", "N", "N", "N", "Ga", "Ga", "Ga", "Ga", "Ga", "Ga", "Ga", "N", "N", "N", "N", "N", "N", "N", "Ga", "Ga", "Ga", "Ga", "Ga", "Ga", "Ga", "N", "N", "N", "N", "N", "N", "N", "Ga", "Ga", "Ga", "Ga", "Ga", "Ga", "Ga", "N", "N", "N", "N", "N", "N", "N", "Ga", "Ga", "Ga", "Ga", "Ga", "Ga", "Ga", "N", "N", "N", "N", "N", "N", "N", "Ga", "Ga", "Ga", "Ga", "Ga", "Ga", "Ga", "N", "N", "N", "N", "N", "N", "N", "Ga", "Ga", "Ga", "Ga", "Ga", "Ga", "Ga", "N", "N", "N", "N", "N", "N", "N", "Ga", "Ga", "Ga", "Ga", "Ga", "Ga", "Ga", "N", "N", "N", "N", "N", "N", "N", "Ga", "Ga", "Ga", "Ga", "Ga", "Ga", "Ga", "N", "N", "N", "N", "N", "N", "N", "Si", "Si", "Si", "Si", "Si", "Si", "Si", "Fe", "Fe", "Fe", "Fe", "Fe", "Fe", "Fe", "Fe", "Si", "Si", "Si", "Si", "Si", "Si", "Si", "Si", "Si", "Si", "Si", "Si", "Si", "Si", "Si", "Si", "Fe", "Fe", "Fe", "Fe", "Fe", "Fe", "Fe", "Fe", "Si", "Si", "Si", "Si", "Si", "Si", "Si", "Si"], "cartesian_positions_angstrom": [[-1.604, 3.284, -15.972], [0.781, 4.646, -15.97], [-3.014, 5.77, -15.932], [-0.648, 7.117, -15.92], [2.155, 2.237, -15.966], [-0.219, 0.864, -15.959], [-4.381, 8.12, -15.912], [-2.033, 9.497, -15.836], [-3.492, 3.791, -14.711], [-1.106, 5.178, -14.695], [-4.862, 6.227, -14.66], [2.676, 4.133, -14.682], [-6.322, 8.714, -14.683], [-3.981, 10.033, -14.681], [0.254, 2.785, -14.541], [-2.511, 7.55, -14.469], [0.755, 4.718, -13.32], [-1.598, 3.217, -13.292], [-0.551, 7.179, -13.204], [-3.009, 5.639, -13.277], [-4.528, 8.154, -13.247], [-0.147, 0.67, -13.221], [2.154, 2.284, -13.211], [-3.405, 3.723, -12.104], [-4.747, 8.288, -10.831], [0.031, 0.089, -10.811], [1.695, 2.694, -10.8], [-1.592, 2.736, -10.702], [-3.192, 5.574, -10.654], [-0.049, 5.43, -10.628], [-1.541, 8.246, -10.677], [-3.133, 9.23, -10.152], [0.036, 3.598, -10.066], [-6.321, 9.174, -10.046], [-3.2, 3.68, -10.013], [3.199, 3.685, -10.031], [-4.78, 6.46, -10.047], [-1.597, 6.421, -9.991], [-6.358, 9.188, -8.128], [0.018, 3.637, -8.109], [3.192, 3.67, -8.107], [-3.175, 9.216, -8.167], [-4.783, 6.453, -8.098], [-1.596, 6.433, -8.051], [-3.193, 3.67, -8.07], [-1.595, 8.287, -7.462], [0.001, 5.492, -7.454], [-1.594, 2.754, -7.452], [1.606, 2.741, -7.448], [-3.198, 5.512, -7.443], [0.012, -0.009, -7.467], [-4.753, 8.288, -7.467], [-4.772, 8.288, -5.521], [-3.194, 5.518, -5.498], [-1.597, 8.289, -5.513], [-1.59, 2.753, -5.508], [0.002, 5.508, -5.504], [0.007, -0.006, -5.523], [1.601, 2.75, -5.511], [-6.371, 9.196, -4.863], [-4.784, 6.445, -4.862], [-3.185, 9.203, -4.859], [-3.188, 3.675, -4.861], [-1.592, 6.441, -4.866], [3.194, 3.675, -4.862], [0.004, 3.672, -4.858], [-6.377, 9.204, -2.917], [-4.783, 6.443, -2.917], [-3.188, 9.204, -2.917], [-3.188, 3.682, -2.917], [-1.594, 6.443, -2.917], [3.188, 3.682, -2.917], [0.0, 3.682, -2.917], [-4.783, 8.284, -2.277], [-3.188, 5.522, -2.277], [-1.594, 8.284, -2.277], [-1.594, 2.761, -2.277], [0.0, 5.522, -2.277], [0.0, 0.0, -2.277], [1.594, 2.761, -2.277], [-4.783, 8.284, -0.32], [-3.188, 5.522, -0.32], [-1.594, 8.284, -0.32], [-1.594, 2.761, -0.32], [0.0, 5.522, -0.32], [0.0, 0.0, -0.32], [1.594, 2.761, -0.32], [-6.377, 9.204, 0.32], [-4.783, 6.443, 0.32], [-3.188, 9.204, 0.32], [-3.188, 3.682, 0.32], [-1.594, 6.443, 0.32], [3.188, 3.682, 0.32], [0.0, 3.682, 0.32], [-6.377, 9.204, 2.277], [-4.783, 6.443, 2.277], [-3.188, 9.204, 2.277], [-3.188, 3.682, 2.277], [-1.594, 6.443, 2.277], [3.188, 3.682, 2.277], [0.0, 3.682, 2.277], [-4.783, 8.284, 2.917], [-3.188, 5.522, 2.917], [-1.594, 8.284, 2.917], [-1.594, 2.761, 2.917], [0.0, 5.522, 2.917], [0.0, 0.0, 2.917], [1.594, 2.761, 2.917], [-4.784, 8.282, 4.861], [-3.192, 5.524, 4.861], [-1.591, 8.287, 4.865], [-1.592, 2.762, 4.858], [0.001, 5.526, 4.859], [0.003, 0.001, 4.859], [1.595, 2.764, 4.858], [-6.375, 9.209, 5.516], [-4.779, 6.446, 5.537], [-3.191, 9.204, 5.508], [-3.184, 3.682, 5.516], [-1.597, 6.442, 5.508], [3.192, 3.681, 5.508], [0.0, 3.686, 5.508], [-3.196, 9.203, 7.443], [-1.601, 6.44, 7.443], [-0.002, 3.698, 7.445], [3.199, 3.676, 7.445], [1.593, 0.938, 7.456], [-3.175, 3.675, 7.456], [-4.778, 6.448, 7.491], [-1.607, 8.279, 8.087], [-0.002, 5.544, 8.096], [-3.174, 11.036, 8.097], [-1.573, 2.745, 8.106], [1.588, 2.792, 8.106], [-4.796, 8.306, 8.141], [-3.178, 5.504, 8.141], [-1.634, 8.264, 10.011], [-0.002, 5.581, 10.031], [-7.924, 8.258, 10.032], [1.569, 2.86, 10.045], [-1.525, 2.696, 10.045], [-4.814, 8.379, 10.092], [-3.124, 5.452, 10.092], [-4.791, 6.441, 10.588], [-3.12, 3.558, 10.729], [1.518, 1.046, 10.728], [-0.06, 3.788, 10.707], [3.248, 3.582, 10.707], [-1.602, 6.473, 10.737], [-3.17, 9.187, 10.737], [-4.8, 6.435, 12.322], [-2.902, 3.13, 12.535], [1.259, 1.45, 12.534], [-0.248, 4.069, 12.53], [3.396, 3.281, 12.53], [-3.139, 9.113, 12.59], [-1.651, 6.537, 12.59], [1.576, 3.676, 13.783], [-0.816, 2.297, 13.784], [-3.551, 7.158, 13.853], [-1.259, 8.479, 13.859], [-4.985, 9.616, 13.918], [-2.14, 4.688, 13.917], [0.17, 6.02, 13.925], [-7.459, 8.188, 13.923], [-4.085, 5.208, 15.166], [-5.506, 7.667, 15.16], [1.063, 1.809, 15.208], [-2.689, 2.787, 15.212], [-0.31, 4.179, 15.228], [3.46, 3.175, 15.224], [-3.101, 9.019, 15.231], [-1.716, 6.614, 15.235], [-5.488, 7.635, 17.519], [1.071, 1.794, 17.546], [-0.314, 4.189, 17.563], [-1.712, 6.613, 17.565], [-3.094, 9.014, 17.557], [3.464, 3.178, 17.555], [-2.7, 2.812, 17.553], [-4.099, 5.233, 17.53], [-4.996, 9.542, 18.865], [1.577, 3.683, 18.903], [0.186, 6.097, 18.881], [-1.202, 8.505, 18.898], [-7.386, 8.164, 18.876], [-0.815, 2.302, 18.909], [-2.211, 4.716, 18.901], [-3.602, 7.123, 18.901], [-5.499, 7.65, 20.238], [1.094, 1.771, 20.235], [-0.316, 4.214, 20.259], [-1.7, 6.606, 20.266], [-3.106, 9.032, 20.234], [3.474, 3.145, 20.236], [-2.718, 2.829, 20.265], [-4.098, 5.22, 20.303]]}}], "notes_on_the_results": {"notes": ["at electron barriers under 0.29 eV the Fermi level is inside r²SCAN's own conduction band, whose electrons may hold the barrier up", "the search could add or remove atoms at the chemical potentials given, as if from a reservoir, and the interface energy includes what that gained; had the two crystals been their only source, with pure elements left over, the same cells would give 1.16 J/m², or less if those elements reacted in turn"]}, "run_times": ["structure search with the learned potential PET-MAD, 4 runs (83 to 197 atoms): 498 to 1,157 s each on 16 vCPUs (AMD EPYC, Intel Xeon).", "r²SCAN relaxation in our DFT code, 2 runs (144 to 197 atoms): 190 to 1,224 s each on 16 vCPUs (AMD EPYC, Intel Xeon).", "r²SCAN single point in our DFT code (144 atoms): 946 s on 16 vCPUs (AMD EPYC).", "r²SCAN single point in our DFT code (197 atoms): 161 s on 16 vCPUs (AMD EPYC)."]}